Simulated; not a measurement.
{"formula": "NiTaO4", "space_group": "I4_1md", "property": "electronic permittivity and Born charges", "method": {"name": "HSE06 perturbation theory, with the ions held, on the structure from r²SCAN+U (U = 2.4 eV on Ni), in its magnetic order", "program": "dft", "known_error": "In our tests of HSE06 on 15 magnetic insulators, beside four in which it gave no value or didn't finish, the electronic permittivity was typically 6% from the measured one, and no crystal's mean error was much over 10%, except in two compounds of Eu, whose values were 20 and 51% too high."}, "notes": ["The indices and the reflectance, at normal incidence, hold well below the gap and above the vibrations, and the polarisability is by Clausius and Mossotti's relation. A single permittivity is a mean over directions, and the single index and the reflectance follow from the mean electronic permittivity. The principal indices are listed lowest first, and the birefringence is their spread.", "Tensors have x along a and y in the plane of a and b, and a Born tensor is that of the atom at its site's listed position, with a row for each direction of the field. An element's sites are numbered in the structure's order.", "The structure's stability wasn't tested in HSE06.", "The values leave out spin–orbit coupling.", "The remaining notes are on the crystal's structure and ground state.", "In our tests on oxides, the gap in r²SCAN with a U missed measured ones by 0.5 eV on average, and was about as often too wide as too narrow.", "r²SCAN+U can choose the wrong magnetic order, or give one to a crystal that really has none."], "caution": "Some of these results are doubtful; see the notes after them.", "values": {"electronic_permittivity": 7.04, "refractive_index": 2.65, "principal_refractive_indices": [2.447, 2.447, 3.026], "birefringence": 0.58, "reflectance_below_the_gap": 0.205, "electronic_polarisability_Å3_per_formula_unit": 10.3, "electronic_permittivity_tensor": [[5.99, 0, 0], [0, 5.99, 0], [0, 0, 9.16]], "born_charges_e": [{"site": "Ni", "mean": 2.36, "tensor": [[2.9, 0, 0], [0, 1.29, 0], [0, 0, 2.88]]}, {"site": "Ta", "mean": 7.43, "tensor": [[7.73, 0, 0], [0, 4.55, 0], [0, 0, 10.01]]}, {"site": "O1", "mean": -1.89, "tensor": [[-1.15, 0, 0], [0, -1.74, -0.15], [0, 1.06, -2.78]]}, {"site": "O2", "mean": -3.01, "tensor": [[-1.12, 0, 0], [0, -4.23, -0.32], [0, 0.5, -3.67]]}]}, "structure": {"cell": {"a": 6.614, "c": 5.885}, "sites": [["Ni", "4a", 0, 0, 0], ["Ta", "4a", 0, 0, 0.4958], ["O", "8b", 0, 0.1905, 0.2457], ["O", "8b", 0, 0.1975, 0.7545]], "relaxed_in": "r²SCAN+U (U = 2.4 eV on Ni)", "starting_structure": "a calculated one from the Alexandria database"}, "ground_state": {"method": "r²SCAN+U", "program": "dft", "energy_above_hull_meV_per_atom": 90, "magnetic_order": "ferromagnetic"}, "notes_on_the_results": {"notes": ["Where the gap without exact exchange is narrow or closed, as it is here, HSE06's electronic permittivity can be far off."]}, "run_times": {"this_property": ["HSE06 single point (12 atoms, 4×4×4 k-mesh, spin-polarised): 75 s on 16 vCPUs (AMD EPYC).", "HSE06 DFPT permittivity and Born charges with their ground state (12 atoms, 4×4×4 k-mesh, 4×4×4 k-mesh for the field's response in a reduced basis, 384-point k-mesh for the sum of the electric susceptibility, 3×3×3 k-mesh for the exact exchange in that response, spin-polarised): 25 min on 32 vCPUs (AMD EPYC).", "Together these used 14 vCPU-hours."]}}